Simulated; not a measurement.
{"formula": "RbFeP2O7", "space_group": "P2_1/c", "property": "band gap and magnetic moments under pressure", "method": {"name": "r²SCAN+U (U = 2.5 eV on Fe), from cells of slightly less and more volume with the shape and atoms relaxed, at 0 K", "program": "dft", "known_error": "In our tests of r²SCAN on nine mostly stiff crystals without moments, the gap's dE/d ln V was on average 1.0 eV from the measured one and its dE/dP 7 meV per GPa, though a soft crystal's error per GPa can be many times that, and those tests say nothing of a magnet's slopes."}, "notes": ["The remaining notes are on the crystal's structure and ground state.", "In our tests on oxides, the gap in r²SCAN with a U missed measured ones by 0.5 eV on average, and was about as often too wide as too narrow.", "r²SCAN+U can choose the wrong magnetic order, or give one to a crystal that really has none."], "structure": {"cell": {"a": 7.509, "b": 10.04, "c": 8.317, "beta": 105.71}, "sites": [["Rb", "4e", 0.185, 0.1862, 0.0498], ["Fe", "4e", 0.2373, 0.5996, 0.2595], ["P", "4e", 0.1326, 0.5952, 0.8318], ["P", "4e", 0.4347, 0.6333, 0.6871], ["O", "4e", 0.0036, 0.5039, 0.2731], ["O", "4e", 0.0859, 0.7347, 0.7607], ["O", "4e", 0.149, 0.5869, 0.0152], ["O", "4e", 0.3208, 0.6044, 0.5109], ["O", "4e", 0.3319, 0.5556, 0.8075], ["O", "4e", 0.371, 0.0761, 0.77], ["O", "4e", 0.444, 0.7201, 0.2369]], "relaxed_in": "r²SCAN+U (U = 2.5 eV on Fe)", "starting_structure": "a measured one from the Crystallography Open Database"}, "values": {"gap_slope_with_pressure_meV_per_GPa": 36.9, "gap_slope_with_log_volume_eV": -2.21, "least_direct_gap_slope_with_log_volume_eV": -2.09, "log_moment_slope_with_log_volume": 0.0, "hydrostatic_bulk_modulus_GPa": 59.8}, "ground_state": {"method": "r²SCAN+U", "program": "dft", "energy_above_hull_meV_per_atom": 0, "band_gap_eV": 2.86, "magnetic_order": "antiferromagnetic"}, "notes_on_the_results": {"notes": ["With 2% less and more volume (steps of 0.02 in ln V), and the shape and atoms relaxed, in the same magnetic order, the pressure changes by +1.24 and −1.15 GPa, which is a bulk modulus of 59.8 GPa. Each 1% of volume changes a by 0.46%, b by 0.29% and c by 0.28%, and the angles too.", "The r²SCAN+U gap changes by +41 meV when squeezed and by −47 meV when stretched, so dE/d ln V is −2.21 eV and dE/dP is 36.9 meV per GPa.", "The least direct gap changes by +39 meV when squeezed and by −44 meV when stretched, so its dE/d ln V is −2.09 eV and its dE/dP is 34.9 meV per GPa.", "The integral of the spin density's size, which is 0.45 μB per atom, changes by −0.01% when squeezed and by +0.01% when stretched, so d ln m/d ln V is 0.00."]}, "run_times": {"this_property": ["r²SCAN+U relaxation in a fixed cell, 7 runs (44 atoms, 72 k-points, spin-polarised): from 1.8 min (5 steps) to 3.6 min (6 steps) on 16 vCPUs, summing to 19 min.", "r²SCAN+U single point with band energies, 3 runs (44 atoms, 72 k-points, spin-polarised): from 85 s (bands at 52 k-points) to 1.7 min (bands at 79 k-points) on 16 vCPUs (AMD EPYC), summing to 4.7 min.", "Together these used 6.4 vCPU-hours."]}}